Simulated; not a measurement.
{"formula": "TlMgSbTe3", "space_group": "P2_1/m", "property": "Mössbauer parameters", "of": {"nucleus": "121Sb"}, "method": {"name": "r²SCAN+rVV10", "program": "dft", "known_error": "In our tests its isomer shifts missed 16 measured ones by 0.5 mm/s on average, and its quadrupole couplings missed 83 measured ones of various elements, three of them Sb's, by 10% in the median."}, "notes": ["The parameters are for atoms at rest. Velocities are for the γ ray of 37.13 keV. The coupling is eQVzz, for the ground level's tabulated quadrupole moment Q of −543 mb (Stone, IAEA, INDC(NDS)-0833, 2021).", "The isomer shift is against InSb, from the density at the nucleus by a straight line that is fitted to the measured shifts of 16 sites. In our tests that line put InSb itself at +0.47 mm/s, and not at zero. How well it ranks similar crystals hasn't been tested.", "Spin–orbit coupling is left out, which can move the gradients at and beside Tl, Sb and Te. In our tests it moved some heavy elements' by next to nothing, and Bi's in Bi₂Se₃ by over half.", "The remaining notes are on the crystal's structure and ground state.", "Without spin–orbit coupling, a narrow gap in r²SCAN+rVV10 of a compound of Sb, Te, Hg or Tl can be too wide as well as too narrow.", "With spin–orbit coupling a gap in r²SCAN+rVV10 is usually too narrow, so it needn't be nearer the real one than the gap without."], "values": {"sites": {"Sb": {"isomer_shift_mm_per_s": -6.49, "quadrupole_coupling_mm_per_s": 2.13, "Vzz_1e21_V_per_m2": -4.86, "asymmetry": 0.41, "Vzz_axis": "towards a neighbouring Te"}}}, "structure": {"cell": {"a": 9.123, "b": 4.488, "c": 10.201, "beta": 103.58}, "sites": [["Tl", "2e", 0.1971, 0.25, 0.2369], ["Mg", "2e", 0.0874, 0.25, 0.6086], ["Sb", "2e", 0.6704, 0.25, 0.1234], ["Te", "2e", 0.1049, 0.25, 0.8852], ["Te", "2e", 0.5566, 0.25, 0.836], ["Te", "2e", 0.7754, 0.25, 0.474]], "relaxed_in": "r²SCAN+rVV10", "starting_structure": "a calculated one from the Alexandria database"}, "ground_state": {"method": "r²SCAN+rVV10", "program": "dft", "energy_above_hull_meV_per_atom": 39, "magnetic_order": "none"}, "notes_on_the_results": {"notes": ["By Löwdin's projections, Sb's valence shell holds 1.94 s and 2.71 p electrons, of which the p orbital along the axis of Vzz holds 0.91 electrons, and the two across it 0.90 each on average. These counts move charge from anions to cations, so they compare only between sites with like neighbours, and to about 0.03 electron. In our tests an imbalance of under 0.2 electron followed the gradient poorly. In a few test crystals an s electron was worth about −19 mm/s of shift, and a p electron +1."]}, "run_times": {"this_property": ["r²SCAN+rVV10 single point with electric field gradients (12 atoms, 100 k-points): 24 s on 16 vCPUs (AMD EPYC).", "r²SCAN+rVV10 single point (12 atoms, 100 k-points): 25 s on 16 vCPUs (Intel Xeon).", "Together these used 13 vCPU-minutes."]}}